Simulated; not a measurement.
{"formula": "Rb3Ce2BiSe6", "space_group": "C2/m", "property": "altermagnetism and spin splitting", "method": {"name": "r²SCAN+rVV10", "program": "dft", "known_error": "Its classing of a given order agreed with a second analysis for all 137 antiferromagnets in our tests, so it is as sure as the calculated order and structure."}, "notes": ["These values belong to the calculated collinear order, which may well not be the real one, and another order would have others.", "The values leave out spin–orbit coupling.", "The remaining notes are on the crystal's structure and ground state.", "r²SCAN leaves the 4f electron of trivalent Ce at the Fermi level, which can make an insulator a metal. A partly filled 4f shell has several states in r²SCAN, and a calculation can end in one that is up to 0.1 eV per atom above the lowest.", "With spin–orbit coupling a gap in r²SCAN+rVV10 is usually too narrow, so it needn't be nearer the real one than the gap without.", "r²SCAN+rVV10 can choose the wrong magnetic order, or give one to a crystal that really has none."], "caution": "The crystal's structure or ground state is in some doubt; see the notes after the results.", "values": {"is_altermagnet": false, "largest_spin_moment_within_a_sphere_μB": 1.02}, "structure": {"cell": {"a": 7.554, "b": 13.077, "c": 8.283, "beta": 107.67}, "sites": [["Rb", "2a", 0, 0, 0], ["Rb", "4g", 0, 0.3339, 0], ["Ce", "4h", 0, 0.1667, 0.5], ["Bi", "2d", 0, 0.5, 0.5], ["Se", "4i", 0.2364, 0, 0.7037], ["Se", "8j", 0.2335, 0.3343, 0.7039]], "relaxed_in": "r²SCAN+rVV10", "starting_structure": "a calculated one from the Alexandria database"}, "ground_state": {"method": "r²SCAN+rVV10", "program": "dft", "energy_above_hull_meV_per_atom": 0, "magnetic_order": "antiferromagnetic"}, "notes_on_the_results": {"notes": ["In the calculated order, spins are opposed in all of the Ce–Ce pairs at 4.36 Å. The real crystal's pattern can be another.", "It isn't an altermagnet, since an inversion takes one spin's atoms to the other's, which makes the two spins' bands the same at every k-point. None of the orders that were searched is one.", "The remaining notes are on the crystal's structure and ground state.", "Beside the open 4f shell of trivalent Ce, the gap in r²SCAN+rVV10 usually opens at the 4f levels, and one of this size was typically a third of HSE06's in our tests."]}}